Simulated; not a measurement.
{"series": "Crystals of M(C6H6NO)2(OiPr)2 (C6H6NO is Cc1cccc([O-])n1; OiPr is CC(C)[O-])", "what_changes": "the metal M, or the crystal's form", "about": "These values are gathered from the members' own records, and the series may have further members that aren't given here. A pair of members is compared in the methods that have both. The methods disagree on it if two put it in opposite orders, each by more than any stated margin, and it's otherwise too close to tell if one is within that margin. Signs are counted likewise. A percentage is null where the mean size is within the margin. Agreement between methods doesn't show that they're right.", "quantities": [{"quantity": "the static energy of sublimation, in kJ/mol", "methods_and_checks": ["Plane-wave PAW DFT in VASP 6.6.1, at 520 eV, without spin–orbit coupling. rev-vdW-DF2 relaxed the crystal, with its cell and in its starting symmetry unless a mode at Γ proved clearly unstable, and the free molecule. r²SCAN-D4, r²SCAN+rVV10 and, in all but the dearest crystals, PBE0-D4 are single points on those structures. The compound is taken to stay this crystal and to evaporate whole: melting, other crystal forms, the loss of a ligand and decomposition weren't calculated, so a value doesn't show that it can be sublimed. In a check against measurements, rev-vdW-DF2 met our marks for enthalpies and temperatures, but missed our mark for changes between like compounds. They're mostly halides, carbonyls, cyclopentadienyls and β-diketonates, with no amide or alkoxide. Some vibrations, single points and gases' shapes were redone after its first scores. On 69 measured crystals the enthalpy's mean error was 13% in rev-vdW-DF2, 13% in r²SCAN-D4, 19% in r²SCAN+rVV10 and 11% in PBE0-D4, with biases of +8%, +3%, +17% and +3%. Part of that is the measurements', as two of one compound differ by 13% on average, in the 39 that have several. In rev-vdW-DF2 the change between 92 like pairs was off by 14 kJ/mol (81% of its mean size), with the right sign in 40 of the 53 changes of 10 kJ/mol or more. On 29, the kelvins at which a measured pressure is reached were off by 8%, 12%, 8% and 12%, in that order of methods, and the pressures by a mean 1.0, 1.6, 1.0 and 1.7 powers of ten. For the 16 metal-organics, hypothetical packings included, log10 of the calculated pressure over the measured one averaged +1.2, +1.9, +0.1 and +2.4, and 9 M(acac)3's entropies of sublimation were 12 to 20% too high, which r²SCAN+rVV10's high enthalpies offset. Hypothetical packings were off by 24% in 25 enthalpies and 15% in 6 temperatures, in rev-vdW-DF2. The worst temperature, ZrBr4's, was off by -44%."], "members": [{"member": "Ti(C6H6NO)2(OiPr)2 in P2_1/c, COD 7035132", "rev-vdW-DF2": 135.6, "r²SCAN-D4": 126.4, "r²SCAN+rVV10": 142.6, "PBE0-D4": 124.8}, {"member": "Zr(C6H6NO)2(OiPr)2 in P2_1/c, hypothetical, packed as its analogue in COD 7035132", "rev-vdW-DF2": 132.2, "r²SCAN-D4": 121.4, "r²SCAN+rVV10": 138.2, "PBE0-D4": 119.4}, {"member": "Hf(C6H6NO)2(OiPr)2 in P2_1/c, hypothetical, packed as its analogue in COD 7035132", "rev-vdW-DF2": 133.8, "r²SCAN-D4": 122.1, "r²SCAN+rVV10": 139.7, "PBE0-D4": 120.1}], "agreement": {"margin": 2.0, "all methods": {"on_each_member's_sign": {"agree": 3, "disagree": 0}, "on_each_pair's_order": {"agree": 1, "disagree": 0, "too_close_to_tell": 2}}, "r²SCAN-D4 against rev-vdW-DF2": {"on_each_member's_sign": {"agree": 3, "disagree": 0}, "on_each_pair's_order": {"agree": 1, "disagree": 0, "too_close_to_tell": 2}, "mean_difference": -10.6, "mean_absolute_difference_as_percent_of_the_mean_size": 7.9, "mean_absolute_difference_in_changes_between_members_as_percent_of_their_mean_size": 73.5}, "r²SCAN+rVV10 against rev-vdW-DF2": {"on_each_member's_sign": {"agree": 3, "disagree": 0}, "on_each_pair's_order": {"agree": 1, "disagree": 0, "too_close_to_tell": 2}, "mean_difference": 6.3, "mean_absolute_difference_as_percent_of_the_mean_size": 4.7, "mean_absolute_difference_in_changes_between_members_as_percent_of_their_mean_size": 32.4}, "PBE0-D4 against rev-vdW-DF2": {"on_each_member's_sign": {"agree": 3, "disagree": 0}, "on_each_pair's_order": {"agree": 1, "disagree": 0, "too_close_to_tell": 2}, "mean_difference": -12.4, "mean_absolute_difference_as_percent_of_the_mean_size": 9.3, "mean_absolute_difference_in_changes_between_members_as_percent_of_their_mean_size": 85.3}}}]}